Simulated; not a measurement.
{"formula": "Ca3BCNCl2", "space_group": "Pnma", "property": "large polarons", "method": {"name": "r²SCAN, by Fröhlich's model and Feynman's solution of it, from the band masses, the Born charges and the vibrations at Γ", "program": "dft", "known_error": "In our tests on six simple semiconductors and halides, the electrons' coupling lay within 20% of the value that follows from measurements in five (listed by Devreese, arXiv:cond-mat/0004497) and was half of it in CuCl (whose measured phonon we took from memory), and holes, edges of d or f bands and compounds of Pb, Bi or Po weren't tested."}, "notes": ["Masses are in electron masses, at the polar phonons' energy from each band edge, and α is the Fröhlich coupling. The model leaves out short-range forces, which can trap a carrier whatever its α.", "The remaining notes are on the crystal's structure and ground state.", "The gap in r²SCAN is typically 20 to 30% too narrow, by our tests."], "values": {"electron_frohlich_coupling": 2.13, "electron_polaron_binding_meV": 106, "electron_polaron_mass_m_e": 1.1, "hole_frohlich_coupling": 3.85, "hole_polaron_binding_meV": 194, "hole_polaron_mass_m_e": 6.5, "mean_longitudinal_polar_phonon_meV": 48}, "structure": {"cell": {"a": 13.956, "b": 3.83, "c": 11.129}, "sites": [["Ca", "4c", 0.0978, 0.25, 0.1421], ["Ca", "4c", 0.3087, 0.25, 0.2968], ["Ca", "4c", 0.3647, 0.25, 0.9303], ["B", "4c", 0.2577, 0.25, 0.5971], ["C", "4c", 0.2981, 0.25, 0.7166], ["N", "4c", 0.2258, 0.25, 0.4824], ["Cl", "4c", 0.0593, 0.25, 0.8951], ["Cl", "4c", 0.4864, 0.25, 0.1403]], "relaxed_in": "r²SCAN", "starting_structure": "a calculated one from the Materials Project"}, "ground_state": {"method": "r²SCAN", "program": "dft", "energy_above_hull_meV_per_atom": 0, "magnetic_order": "none"}, "notes_on_the_results": {"notes": ["ε∞ is 4.01 and ε₀ is 9.76, and 1/ε∞ − 1/ε₀, as a mean over directions, is 0.147. The longitudinal polar modes that screen most lie between 26 and 54 meV.", "Electrons, at Γ: the conductivity mass is 0.68, and α uses ⟨√m⟩² = 0.70. Summed over the polar modes, α is 2.13, and with a mean phonon of 48 meV the length √(ħ/2mω) is 10.6 Å. The polaron is bound by 106 meV, and its mass is 1.1.", "Holes, at Γ: the conductivity mass is 2.1, and α uses ⟨√m⟩² = 2.3. Summed over the polar modes, α is 3.85, and with a mean phonon of 48 meV the length √(ħ/2mω) is 6.0 Å. The polaron is bound by 194 meV, and its mass is 6.5. With the band's anisotropy, the coupling adds to the polaron's mass, to first order, as α = 4.88 would in a round band. By direction and band, the masses run from about 0.87 to 6.8 or more, so one mass stands for them only roughly. So heavy a carrier, with so short a length, may really be a small polaron, which this model doesn't describe. The band is no ellipsoid, and by a rough estimate its warping could change the polaron's mass by a tenth to a fifth.", "Each band within 0.12 eV of an edge is calculated out to 0.4 Å⁻¹ from it, and interpolated smoothly between the calculated directions. The conductivity mass is from the carriers' mean squared speed in those bands, by Boltzmann's weights. Their kT is set to two fifths of the phonons' energy, so that a parabolic band's current would be carried at that energy.", "For the coupling and the range of masses, a band is taken as a parabola in each direction, which understates α and the polaron's mass where it flattens further out. Where it doesn't reach the phonons' energy, the parabola is fitted where it comes nearest to that, and is rough. In the coupling, a split-off band counts by its Boltzmann factor at 300 K, or is left out if it's over 0.04 eV away and flat in some direction. A polaron's mass is the conductivity mass times the factor that Feynman's whole solution gives for the ellipsoid that best fits its band."]}, "run_times": {"this_property": ["r²SCAN DFPT Γ-point phonons, permittivity and Born charges with their ground state (32 atoms, 24 k-points, 160-point k-mesh for the field's response in a reduced basis): 45 min on 16 vCPUs (Intel Xeon).", "r²SCAN single point with band energies, 3 runs (32 atoms, 20 k-points): from 7 s (bands at 8 k-points) to 21 s (bands at 56 k-points) on 16 vCPUs (AMD EPYC), summing to 35 s.", "r²SCAN single point with band energies (32 atoms, 20 k-points, bands at 5 k-points): 17 s on 4 vCPUs (AMD EPYC).", "Together these used 12 vCPU-hours."]}}